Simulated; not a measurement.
{"formula": "MgMnTeO6", "space_group": "P312", "property": "dielectric response", "method": {"name": "r²SCAN+U (U = 1.7 eV on Mn) finite displacements for the vibrations and the Born charges, by forces and Berry phases, and HSE06 perturbation theory for the electronic permittivity, at 0 K, in its magnetic order and averaged over that order's domains", "program": "dft", "known_error": "In our tests of this method on magnetic insulators in which HSE06 gave a value, most of them with a U, the electronic permittivity was typically 5% from the measured one (12 crystals, whose mean errors reached 10%), and the static one typically 7% (15, many measured at room temperature, whose mean errors reached 21%)."}, "notes": ["Perturbation theory here doesn't take r²SCAN with spin, so the electronic permittivity is HSE06's, on the same structure.", "The indices and the reflectance, at normal incidence, hold well below the gap and above the vibrations, and the polarisability is by Clausius and Mossotti's relation. A single permittivity is a mean over directions, and the single index and the reflectance follow from the mean electronic permittivity. The principal indices are listed lowest first, and the birefringence is their spread.", "Tensors have x along a and y in the plane of a and b, and a Born tensor is that of the atom at its site's listed position, with a row for each direction of the field.", "The listed frequencies are harmonic, at Γ and transverse, with each degenerate set given once. Stability away from Γ wasn't calculated.", "The static permittivity is for a cell that keeps its shape, so it leaves out any part from a piezoelectric strain.", "The values leave out spin–orbit coupling.", "The remaining notes are on the crystal's structure and ground state.", "In our tests on oxides, the gap in r²SCAN with a U missed measured ones by 0.5 eV on average, and was about as often too wide as too narrow.", "r²SCAN+U can choose the wrong magnetic order, or give one to a crystal that really has none."], "structure": {"cell": {"a": 4.97, "c": 4.535}, "sites": [["Mg", "1a", 0, 0, 0], ["Mn", "1d", "1/3", "2/3", 0.5], ["Te", "1f", "2/3", "1/3", 0.5], ["O", "6l", 0.0035, 0.3578, 0.7298]], "relaxed_in": "r²SCAN+U (U = 1.7 eV on Mn)", "starting_structure": "a calculated one, made by putting other elements into a structure from the Materials Project or the Crystallography Open Database and relaxing it with the learned potential PET-OMat"}, "values": {"static_permittivity": 11.1, "electronic_permittivity": 4.28, "ionic_permittivity": 6.84, "refractive_index": 2.07, "principal_refractive_indices": [1.798, 2.193, 2.193], "birefringence": 0.395, "reflectance_below_the_gap": 0.121, "electronic_polarisability_Å3_per_formula_unit": 12.1, "static_permittivity_tensor": [[12.7, 0, 0], [0, 12.7, 0], [0, 0, 7.96]], "electronic_permittivity_tensor": [[4.81, 0, 0], [0, 4.81, 0], [0, 0, 3.23]], "born_charges_e": [{"site": "Mg", "mean": 2.55, "tensor": [[2.36, 0, 0], [0, 2.36, 0], [0, 0, 2.92]]}, {"site": "Mn", "mean": 3.73, "tensor": [[4.52, 0, 0], [0, 4.52, 0], [0, 0, 2.14]]}, {"site": "Te", "mean": 4.95, "tensor": [[6.08, 0, 0], [0, 6.08, 0], [0, 0, 2.7]]}, {"site": "O", "mean": -1.87, "tensor": [[-2.19, -0.61, 0.06], [-0.85, -2.13, 0.48], [-0.06, 0.49, -1.29]]}], "infrared_active_frequencies_cm-1": [186, 249, 256, 298, 305, 347, 405, 499, 540, 558, 621, 642, 689], "permittivity_that_each_adds": [0.08, 1.02, 0.86, 0.14, 0.15, 1.54, 0.01, 2.26, 0.26, 0.06, 0.1, 0.25, 0.09], "other_optical_frequencies_cm-1": [412, 637, 701], "highest_polar_longitudinal_frequency_cm-1": 757}, "ground_state": {"method": "r²SCAN+U", "program": "dft", "energy_above_hull_meV_per_atom": 0, "magnetic_order": "antiferromagnetic"}, "notes_on_the_results": {"notes": ["Of the 6.84 that the ions add to the mean permittivity, 2.26 comes from the vibration at 499 cm⁻¹ (kinetic energy 78% O and 21% Mn), 1.54 from that at 347 cm⁻¹ (76% O and 24% Te) and 1.02 from that at 249 cm⁻¹ (70% Mg and 27% O). The polar vibrations' mean frequency, weighted by what each adds and taken over inverse squares, is 345 cm⁻¹.", "The lowest optical vibration's kinetic energy is 44% Mn, 40% Te and 15% O, and the highest one's 100% O.", "For comparison, the crystal was relaxed again and calculated wholly in PBEsol, with a U of 3.9 eV on Mn. Its volume there is 0.6% larger. Its gap on the k-mesh is then 2.09 eV. That gives a mean electronic permittivity of 4.97 and a static one of 11.9, with the lowest vibration at 180 cm⁻¹. That relaxation, and any run in PBEsol with phonons or Berry phases, count in this record's times, but not in its values."]}, "run_times": {"this_property": ["r²SCAN+U finite-difference Γ-point phonons with their ground state (18 atoms, 90 k-points, spin-polarised): 4.4 min on 16 vCPUs (AMD EPYC).", "r²SCAN+U single point with Berry-phase polarisation, 28 runs (18 atoms, 150 k-points, spin-polarised): 11 to 34 s each on 16 vCPUs (AMD EPYC), summing to 12 min.", "HSE06 single point (18 atoms, 24 k-points, spin-polarised): 25 s on 16 vCPUs (AMD EPYC).", "HSE06 DFPT permittivity and Born charges with their ground state (18 atoms, 24 k-points, further k-points of its own for the field's response, spin-polarised): 4.6 min on 16 vCPUs (AMD EPYC).", "PBEsol+U single point (18 atoms, 45 k-points, spin-polarised): 11 s on 4 vCPUs (AMD EPYC).", "PBEsol+U single point (18 atoms, 196 k-points, spin-polarised): 15 s on 16 vCPUs (AMD EPYC).", "PBEsol+U relaxation (18 atoms, 45 k-points, spin-polarised, 6 steps): 8 s on 16 vCPUs (AMD EPYC).", "PBEsol+U single point with band energies, 3 runs (18 atoms, 196 k-points, spin-polarised): from 17 s (bands at 41 k-points) to 23 s (bands at 107 k-points) on 16 vCPUs (AMD EPYC), summing to 59 s.", "PBEsol+U DFPT Γ-point phonons, permittivity and Born charges with their ground state (18 atoms, 90 k-points, further k-points of its own for the field's response, spin-polarised): 91 s on 16 vCPUs (AMD EPYC).", "Together these used 6.6 vCPU-hours."]}}